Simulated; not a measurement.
{"series": "Selective deposition: a molecule's loss from a layer of Si(nPr)(OMe)₃ [trimethoxy(propyl)silane] on amorphous Ta₂O₅ with 4.7 OH per nm², by each co-reactant", "what_changes": "the co-reactant", "about": "These values are gathered from the members' own records, and the series may have further members that aren't given here. A pair of members is compared in the methods that have both. The methods disagree on it if two put it in opposite orders, each by more than any stated margin, and it's otherwise too close to tell if one is within that margin. Signs are counted likewise. A percentage is null where the mean size is within the margin. Agreement between methods doesn't show that they're right.", "quantities": [{"quantity": "the energy of the fastest reaction's top, from the reactants, in eV", "methods_and_checks": ["Each member is the first loss from one small, full layer, of a molecule from its better-held half (or of the nearest pairs, for a disulfide). A molecule's going back as it came is left out of the losses by heat. Which sorts were searched depends on what lies near those molecules, such as a proton of the face's, so a difference between members may be their packings' doing. A lower path, or another reaction altogether, may exist. Plane-wave PAW DFT on slabs in the DFT code. Learned potentials proposed the structures, r²SCAN+rVV10 converged them, and any other method is a single point on those. Energies have no zero-point terms. The fastest of the searched reactions is taken for each member, by transition-state theory at 250 °C and 10 Pa, so its sort can change along the series. No rate can exceed the gas's collisions with a site. A star marks what is bound to the surface, and an amorphous face is one small patch, whose sites may not be typical. A product can fall back until its by-product leaves, or until a further step uses it up, which is assumed to take a second. An H atom that splits off an arriving molecule on a metal is assumed not to return. This method's transition states missed our check against measurements: r²SCAN+rVV10 put 18 of 19, mostly of small molecules on silicon and metals, lower against the gas than experiments do, and was off by 0.38 eV on average (76% of their mean size, or 3.7 decades in a rate at 250 °C), and rev-vdW-DF2 by 0.30 eV (59%). A second check judged r²SCAN+rVV10's mean errors by pass marks that we fixed beforehand. Its measurements are mostly of small molecules, and its desorptions mostly of weakly bound ones, near 200 K. The 55 free-energy barriers to desorption from metals were 22% off, mostly too high, which passes, but is no better than guessing one value for all (rev-vdW-DF2 was 30% off, mostly too low, and misses). Without Au and Ag r²SCAN+rVV10's error is 32%, which would miss. The 31 on bare oxides and graphite were 18% off, which passes (rev-vdW-DF2 was 29% off, and misses). The 20 prefactors of desorption were 1.5 decades off, mostly too high, which only just passes, but is no better than guessing one value for all. The 16 free-energy barriers to a first reaction on metals were 26% off, mostly too low, which misses (rev-vdW-DF2 was 26% off, mostly too low, and misses). The 14 free-energy barriers to a layer's decomposition on metals were 51% off, mostly too high, which misses, and is no better than guessing one value for all (rev-vdW-DF2 was 50% off, and misses). The worst was four times too high, in a perfect layer that left its fragments no free site, and 3 more layers gave no value. The 10 chances that a precursor reacts at a collision were 4.2 decades off, too high in 8, which misses, and is no better than guessing one value for all (rev-vdW-DF2 was 4.0 decades off, too high in 8, and misses). About half of those references are our estimates from the dose that saturates a face, whereas the calculation is for its best site. The 12 chances that H₂ or CH₄ reacts at a collision with a metal were 1.6 decades off, too high in 12, which passes (rev-vdW-DF2 was 1.0 decades off, too high in 10, and passes). The 43 full layers' densities were 27% off, which misses. On metals the outcome was right for 42 of 43 molecules that react on heating, and 18 of 27 that leave whole, which misses. Another 5 of its slowest cases hadn't ended. No rate was checked for a precursor of Mo, Ru or Hf, on a native oxide, or for any precursor on a layer. These are calculated steps on ideal slabs, and no forecast of whether or where a film grows, even where the methods agree. A rule that we built on such steps called 22 of 50 published cases of selective deposition rightly (44%), where always saying “no selectivity” gets 25."], "members": [{"member": "H₂ [hydrogen]", "note": "C₅H₁₃O₃Si* + H₂ → C₅H₁₄O₃Si + H*. In r²SCAN+rVV10 its products lie 1.22 eV above that top, which can matter more to its rate. The layer is crowded, in that its weakest molecule gains 0.3 eV less than a lone one in r²SCAN+rVV10. Any one molecule's loss can relieve that, so a fast loss may only thin the layer.", "r²SCAN+rVV10": 1.8, "rev-vdW-DF2": 1.77, "optB88-vdW": 1.86, "HSE06-D3(BJ)": 1.77, "ωB97M-V": 1.94}, {"member": "H₂O [water]", "note": "C₅H₁₃O₃Si* + H₂O → C₅H₁₄O₃Si + OH*. In r²SCAN+rVV10 its products lie 0.91 eV above that top, which can matter more to its rate. The layer is crowded, in that its weakest molecule gains 0.3 eV less than a lone one in r²SCAN+rVV10. Any one molecule's loss can relieve that, so a fast loss may only thin the layer. ", "r²SCAN+rVV10": 0.55, "rev-vdW-DF2": 0.57, "optB88-vdW": 0.56, "HSE06-D3(BJ)": 0.68, "ωB97M-V": 0.71}], "agreement": {"margin": 0.03, "all methods": {"on_each_member's_sign": {"agree": 2, "disagree": 0}, "on_each_pair's_order": {"agree": 1, "disagree": 0}}, "rev-vdW-DF2 against r²SCAN+rVV10": {"on_each_member's_sign": {"agree": 2, "disagree": 0}, "on_each_pair's_order": {"agree": 1, "disagree": 0}, "mean_difference": -0.005, "mean_absolute_difference_as_percent_of_the_mean_size": 2.1, "mean_absolute_difference_in_changes_between_members_as_percent_of_their_mean_size": 4.0}, "optB88-vdW against r²SCAN+rVV10": {"on_each_member's_sign": {"agree": 2, "disagree": 0}, "on_each_pair's_order": {"agree": 1, "disagree": 0}, "mean_difference": 0.035, "mean_absolute_difference_as_percent_of_the_mean_size": 3.0, "mean_absolute_difference_in_changes_between_members_as_percent_of_their_mean_size": 4.0}, "HSE06-D3(BJ) against r²SCAN+rVV10": {"on_each_member's_sign": {"agree": 2, "disagree": 0}, "on_each_pair's_order": {"agree": 1, "disagree": 0}, "mean_difference": 0.05, "mean_absolute_difference_as_percent_of_the_mean_size": 6.8, "mean_absolute_difference_in_changes_between_members_as_percent_of_their_mean_size": 12.8}, "ωB97M-V against r²SCAN+rVV10": {"on_each_member's_sign": {"agree": 2, "disagree": 0}, "on_each_pair's_order": {"agree": 1, "disagree": 0}, "mean_difference": 0.15, "mean_absolute_difference_as_percent_of_the_mean_size": 12.8, "mean_absolute_difference_in_changes_between_members_as_percent_of_their_mean_size": 1.6}}}, {"quantity": "the fastest reaction's barrier from the bound molecule, in eV", "methods_and_checks": ["Each member is the first loss from one small, full layer, of a molecule from its better-held half (or of the nearest pairs, for a disulfide). A molecule's going back as it came is left out of the losses by heat. Which sorts were searched depends on what lies near those molecules, such as a proton of the face's, so a difference between members may be their packings' doing. A lower path, or another reaction altogether, may exist. Plane-wave PAW DFT on slabs in the DFT code. Learned potentials proposed the structures, r²SCAN+rVV10 converged them, and any other method is a single point on those. Energies have no zero-point terms. The fastest of the searched reactions is taken for each member, by transition-state theory at 250 °C and 10 Pa, so its sort can change along the series. No rate can exceed the gas's collisions with a site. A star marks what is bound to the surface, and an amorphous face is one small patch, whose sites may not be typical. A product can fall back until its by-product leaves, or until a further step uses it up, which is assumed to take a second. An H atom that splits off an arriving molecule on a metal is assumed not to return. This method's transition states missed our check against measurements: r²SCAN+rVV10 put 18 of 19, mostly of small molecules on silicon and metals, lower against the gas than experiments do, and was off by 0.38 eV on average (76% of their mean size, or 3.7 decades in a rate at 250 °C), and rev-vdW-DF2 by 0.30 eV (59%). A second check judged r²SCAN+rVV10's mean errors by pass marks that we fixed beforehand. Its measurements are mostly of small molecules, and its desorptions mostly of weakly bound ones, near 200 K. The 55 free-energy barriers to desorption from metals were 22% off, mostly too high, which passes, but is no better than guessing one value for all (rev-vdW-DF2 was 30% off, mostly too low, and misses). Without Au and Ag r²SCAN+rVV10's error is 32%, which would miss. The 31 on bare oxides and graphite were 18% off, which passes (rev-vdW-DF2 was 29% off, and misses). The 20 prefactors of desorption were 1.5 decades off, mostly too high, which only just passes, but is no better than guessing one value for all. The 16 free-energy barriers to a first reaction on metals were 26% off, mostly too low, which misses (rev-vdW-DF2 was 26% off, mostly too low, and misses). The 14 free-energy barriers to a layer's decomposition on metals were 51% off, mostly too high, which misses, and is no better than guessing one value for all (rev-vdW-DF2 was 50% off, and misses). The worst was four times too high, in a perfect layer that left its fragments no free site, and 3 more layers gave no value. The 10 chances that a precursor reacts at a collision were 4.2 decades off, too high in 8, which misses, and is no better than guessing one value for all (rev-vdW-DF2 was 4.0 decades off, too high in 8, and misses). About half of those references are our estimates from the dose that saturates a face, whereas the calculation is for its best site. The 12 chances that H₂ or CH₄ reacts at a collision with a metal were 1.6 decades off, too high in 12, which passes (rev-vdW-DF2 was 1.0 decades off, too high in 10, and passes). The 43 full layers' densities were 27% off, which misses. On metals the outcome was right for 42 of 43 molecules that react on heating, and 18 of 27 that leave whole, which misses. Another 5 of its slowest cases hadn't ended. No rate was checked for a precursor of Mo, Ru or Hf, on a native oxide, or for any precursor on a layer. These are calculated steps on ideal slabs, and no forecast of whether or where a film grows, even where the methods agree. A rule that we built on such steps called 22 of 50 published cases of selective deposition rightly (44%), where always saying “no selectivity” gets 25."], "members": [{"member": "H₂ [hydrogen]", "note": "C₅H₁₃O₃Si* + H₂ → C₅H₁₄O₃Si + H*. In r²SCAN+rVV10 its products lie 1.22 eV above that top, which can matter more to its rate. The layer is crowded, in that its weakest molecule gains 0.3 eV less than a lone one in r²SCAN+rVV10. Any one molecule's loss can relieve that, so a fast loss may only thin the layer.", "r²SCAN+rVV10": 1.85, "rev-vdW-DF2": 1.84, "optB88-vdW": 1.96, "HSE06-D3(BJ)": 1.87, "ωB97M-V": 2.02}, {"member": "H₂O [water]", "note": "C₅H₁₃O₃Si* + H₂O → C₅H₁₄O₃Si + OH*. In r²SCAN+rVV10 its products lie 0.91 eV above that top, which can matter more to its rate. The layer is crowded, in that its weakest molecule gains 0.3 eV less than a lone one in r²SCAN+rVV10. Any one molecule's loss can relieve that, so a fast loss may only thin the layer. ", "r²SCAN+rVV10": 1.1, "rev-vdW-DF2": 1.07, "optB88-vdW": 1.1, "HSE06-D3(BJ)": 1.19, "ωB97M-V": 1.21}], "agreement": {"margin": 0.03, "all methods": {"on_each_member's_sign": {"agree": 2, "disagree": 0}, "on_each_pair's_order": {"agree": 1, "disagree": 0}}, "rev-vdW-DF2 against r²SCAN+rVV10": {"on_each_member's_sign": {"agree": 2, "disagree": 0}, "on_each_pair's_order": {"agree": 1, "disagree": 0}, "mean_difference": -0.02, "mean_absolute_difference_as_percent_of_the_mean_size": 1.4, "mean_absolute_difference_in_changes_between_members_as_percent_of_their_mean_size": 2.7}, "optB88-vdW against r²SCAN+rVV10": {"on_each_member's_sign": {"agree": 2, "disagree": 0}, "on_each_pair's_order": {"agree": 1, "disagree": 0}, "mean_difference": 0.055, "mean_absolute_difference_as_percent_of_the_mean_size": 3.7, "mean_absolute_difference_in_changes_between_members_as_percent_of_their_mean_size": 14.7}, "HSE06-D3(BJ) against r²SCAN+rVV10": {"on_each_member's_sign": {"agree": 2, "disagree": 0}, "on_each_pair's_order": {"agree": 1, "disagree": 0}, "mean_difference": 0.055, "mean_absolute_difference_as_percent_of_the_mean_size": 3.7, "mean_absolute_difference_in_changes_between_members_as_percent_of_their_mean_size": 9.3}, "ωB97M-V against r²SCAN+rVV10": {"on_each_member's_sign": {"agree": 2, "disagree": 0}, "on_each_pair's_order": {"agree": 1, "disagree": 0}, "mean_difference": 0.14, "mean_absolute_difference_as_percent_of_the_mean_size": 9.5, "mean_absolute_difference_in_changes_between_members_as_percent_of_their_mean_size": 8.0}}}, {"quantity": "the fastest reaction's effective free-energy barrier G at 250 °C and 10 Pa, in eV, such that its rate for a site is (kT/h) exp(−G/kT)", "methods_and_checks": ["Each member is the first loss from one small, full layer, of a molecule from its better-held half (or of the nearest pairs, for a disulfide). A molecule's going back as it came is left out of the losses by heat. Which sorts were searched depends on what lies near those molecules, such as a proton of the face's, so a difference between members may be their packings' doing. A lower path, or another reaction altogether, may exist. Plane-wave PAW DFT on slabs in the DFT code. Learned potentials proposed the structures, r²SCAN+rVV10 converged them, and any other method is a single point on those. Energies have no zero-point terms. The fastest of the searched reactions is taken for each member, by transition-state theory at 250 °C and 10 Pa, so its sort can change along the series. No rate can exceed the gas's collisions with a site. A star marks what is bound to the surface, and an amorphous face is one small patch, whose sites may not be typical. A product can fall back until its by-product leaves, or until a further step uses it up, which is assumed to take a second. An H atom that splits off an arriving molecule on a metal is assumed not to return. This method's transition states missed our check against measurements: r²SCAN+rVV10 put 18 of 19, mostly of small molecules on silicon and metals, lower against the gas than experiments do, and was off by 0.38 eV on average (76% of their mean size, or 3.7 decades in a rate at 250 °C), and rev-vdW-DF2 by 0.30 eV (59%). A second check judged r²SCAN+rVV10's mean errors by pass marks that we fixed beforehand. Its measurements are mostly of small molecules, and its desorptions mostly of weakly bound ones, near 200 K. The 55 free-energy barriers to desorption from metals were 22% off, mostly too high, which passes, but is no better than guessing one value for all (rev-vdW-DF2 was 30% off, mostly too low, and misses). Without Au and Ag r²SCAN+rVV10's error is 32%, which would miss. The 31 on bare oxides and graphite were 18% off, which passes (rev-vdW-DF2 was 29% off, and misses). The 20 prefactors of desorption were 1.5 decades off, mostly too high, which only just passes, but is no better than guessing one value for all. The 16 free-energy barriers to a first reaction on metals were 26% off, mostly too low, which misses (rev-vdW-DF2 was 26% off, mostly too low, and misses). The 14 free-energy barriers to a layer's decomposition on metals were 51% off, mostly too high, which misses, and is no better than guessing one value for all (rev-vdW-DF2 was 50% off, and misses). The worst was four times too high, in a perfect layer that left its fragments no free site, and 3 more layers gave no value. The 10 chances that a precursor reacts at a collision were 4.2 decades off, too high in 8, which misses, and is no better than guessing one value for all (rev-vdW-DF2 was 4.0 decades off, too high in 8, and misses). About half of those references are our estimates from the dose that saturates a face, whereas the calculation is for its best site. The 12 chances that H₂ or CH₄ reacts at a collision with a metal were 1.6 decades off, too high in 12, which passes (rev-vdW-DF2 was 1.0 decades off, too high in 10, and passes). The 43 full layers' densities were 27% off, which misses. On metals the outcome was right for 42 of 43 molecules that react on heating, and 18 of 27 that leave whole, which misses. Another 5 of its slowest cases hadn't ended. No rate was checked for a precursor of Mo, Ru or Hf, on a native oxide, or for any precursor on a layer. These are calculated steps on ideal slabs, and no forecast of whether or where a film grows, even where the methods agree. A rule that we built on such steps called 22 of 50 published cases of selective deposition rightly (44%), where always saying “no selectivity” gets 25."], "members": [{"member": "H₂ [hydrogen]", "note": "C₅H₁₃O₃Si* + H₂ → C₅H₁₄O₃Si + H*. In r²SCAN+rVV10 its products lie 1.22 eV above that top, which can matter more to its rate. In r²SCAN+rVV10 that rate is 10^-18.6 s⁻¹. The layer is crowded, in that its weakest molecule gains 0.3 eV less than a lone one in r²SCAN+rVV10. Any one molecule's loss can relieve that, so a fast loss may only thin the layer.", "r²SCAN+rVV10": 3.28, "rev-vdW-DF2": 3.12, "optB88-vdW": 3.55, "HSE06-D3(BJ)": 3.38, "ωB97M-V": 3.28}, {"member": "H₂O [water]", "note": "C₅H₁₃O₃Si* + H₂O → C₅H₁₄O₃Si + OH*. In r²SCAN+rVV10 its products lie 0.91 eV above that top, which can matter more to its rate. In r²SCAN+rVV10 that rate is 10^-4.7 s⁻¹. The layer is crowded, in that its weakest molecule gains 0.3 eV less than a lone one in r²SCAN+rVV10. Any one molecule's loss can relieve that, so a fast loss may only thin the layer. ", "r²SCAN+rVV10": 1.84, "rev-vdW-DF2": 1.85, "optB88-vdW": 2.0, "HSE06-D3(BJ)": 2.04, "ωB97M-V": 2.0}], "agreement": {"margin": 0.05, "all methods": {"on_each_member's_sign": {"agree": 2, "disagree": 0}, "on_each_pair's_order": {"agree": 1, "disagree": 0}}, "rev-vdW-DF2 against r²SCAN+rVV10": {"on_each_member's_sign": {"agree": 2, "disagree": 0}, "on_each_pair's_order": {"agree": 1, "disagree": 0}, "mean_difference": -0.075, "mean_absolute_difference_as_percent_of_the_mean_size": 3.3, "mean_absolute_difference_in_changes_between_members_as_percent_of_their_mean_size": 11.8}, "optB88-vdW against r²SCAN+rVV10": {"on_each_member's_sign": {"agree": 2, "disagree": 0}, "on_each_pair's_order": {"agree": 1, "disagree": 0}, "mean_difference": 0.215, "mean_absolute_difference_as_percent_of_the_mean_size": 8.4, "mean_absolute_difference_in_changes_between_members_as_percent_of_their_mean_size": 7.6}, "HSE06-D3(BJ) against r²SCAN+rVV10": {"on_each_member's_sign": {"agree": 2, "disagree": 0}, "on_each_pair's_order": {"agree": 1, "disagree": 0}, "mean_difference": 0.15, "mean_absolute_difference_as_percent_of_the_mean_size": 5.9, "mean_absolute_difference_in_changes_between_members_as_percent_of_their_mean_size": 6.9}, "ωB97M-V against r²SCAN+rVV10": {"on_each_member's_sign": {"agree": 2, "disagree": 0}, "on_each_pair's_order": {"agree": 1, "disagree": 0}, "mean_difference": 0.08, "mean_absolute_difference_as_percent_of_the_mean_size": 3.1, "mean_absolute_difference_in_changes_between_members_as_percent_of_their_mean_size": 11.1}}}]}